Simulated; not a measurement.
{"formula": "Ta2NiS5", "space_group": "Cmcm", "property": "relaxed structure and ground state", "method": {"name": "vdW-DF2", "program": "VASP 6.6.1", "in_general": "The crystal is relaxed with density functional theory in VASP, a plane-wave PAW code, using vdW-DF2, a nonlocal van der Waals functional, with spin. DFT starts from a learned potential's guess (PET-MAD or PET-OMat) where that lies near the starting structure, and from the starting structure too where the guess goes far. A few collinear magnetic orders are tried wherever a moment survives, and the relaxation keeps the starting symmetry unless such an order lowers it. All this is at 0 K, for perfectly ordered crystals, without zero-point energy, spin–orbit coupling or a Hubbard U. VASP gives the energies, forces and stresses, and our own optimiser moves the atoms and the cell, with the stress corrected for the finite cutoff."}, "structure": {"cell": {"a": 3.539, "b": 12.611, "c": 15.617}, "sites": [["Ni", "4c", 0, 0.1975, 0.25], ["Ta", "8f", 0, 0.2791, 0.6103], ["S", "4c", 0, 0.8177, 0.25], ["S", "8f", 0, 0.0865, 0.1342], ["S", "8f", 0, 0.3467, 0.0501]], "relaxed_in": "vdW-DF2", "starting_structure": "a calculated one from the Materials Project", "before_relaxation": {"space_group": "Cmcm", "cell": {"a": 3.43, "b": 12.67, "c": 15.162}, "sites": [["Ni", "4c", 0, 0.1992, 0.25], ["Ta", "8f", 0, 0.2782, 0.609], ["S", "4c", 0, 0.8138, 0.25], ["S", "8f", 0, 0.0904, 0.1361], ["S", "8f", 0, 0.3467, 0.0501]]}}, "values": {"volume_Å3_per_atom": 21.78, "density_g_per_cm3": 5.54, "formation_energy_eV_per_atom": -0.978, "band_gap_eV": 0.14, "least_direct_gap_eV": 0.14, "magnetic_order": "none"}, "notes_on_the_results": {"notes": ["Relaxed Ta₂NiS₅: space group Cmcm, 16 atoms in the primitive cell, 21.78 Å³ per atom, 5.54 g/cm³", "Neighbours: Ni has 4 S (2 at 2.29 and 2 at 2.33 Å) and 4 Ta at 2.82 Å [NiS₄ tetrahedron, angles 99 to 113°]. Ta has 6 S at 2.48 to 2.65 Å and 2 Ni at 2.82 Å [TaS₆ octahedron, angles 81 to 102°]. S1 has 2 Ni at 2.33 Å and 2 Ta at 2.50 Å. S2 has 1 Ni at 2.29 Å and 2 Ta at 2.48 Å. S3 has 3 Ta (2 at 2.56 and 1 at 2.65 Å). The shortest Ni–Ni distance is 3.54 Å and Ta–Ta 3.54 Å.", "The strongest bonds, judged by their lengths, form layers, and the shortest contact between those is S–S at 3.74 Å.", "Formation energy: −0.978 eV per atom, from ferromagnetic fcc Ni (space group Fm-3m), bcc Ta (space group Im-3m) and orthorhombic S₈ (space group Fddd).", "Magnetism: no moments. No lower state came from starting with parallel spins.", "Band gap (vdW-DF2): 0.14 eV, direct, at Γ. The conduction bands are as low at a point near k = (0, 0.33, 0), to within 0.01 eV. Here k is in the reciprocal axes of the conventional cell."]}, "run_times": {"this_calculation": ["VASP, vdW-DF2 single point, 5 runs (16 atoms): from 9.0 min (24 k-points, spin-polarised, light settings) to 19 min (40 k-points, spin-polarised, light settings) on 32 vCPUs, summing to 64 min.", "The learned potential PET-OMat, finite-difference Hessian to precondition DFT's relaxation, 3 runs (16 atoms): 7 to 11 s each on 4 vCPUs, summing to 28 s.", "VASP, vdW-DF2 relaxation, 3 runs (16 atoms): from 26 min (40 k-points, 4 steps) to 1.9 h (54 k-points, 8 steps) on 32 vCPUs, summing to 3.1 h.", "VASP, vdW-DF2 single point with band energies (16 atoms, 54 k-points, bands at 122 k-points): 27 min on 32 vCPUs (Intel Xeon).", "Together these used 148 vCPU-hours."]}}